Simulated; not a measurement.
{"formula": "TaNb2Si6", "space_group": "C222", "property": "relaxed structure and formation energy", "method": {"name": "r²SCAN", "program": "dft", "known_error": "On alloys and other crystals with few anions or none in our tests, it missed measured formation enthalpies by 0.05 eV per atom and volumes by 1.5% on average. Its competing phases and elements may have used one too. Put on one zero, their energies agreed within 0.13 meV per atom in nine of ten, but about one magnetic run in fifty ended in another state."}, "notes": ["A learned potential took the relaxation's first steps, and DFT finished it. No distortion of lower symmetry was looked for, except any that an order of spins or orbitals brings, so the crystal may be unstable against one.", "The values with spin–orbit coupling rest on a further run, with no atom moved. All the others leave it out.", "The hull is built from a list of measured and predicted phases of these elements, in the same method. Most of those were relaxed by a learned potential and then loosely by DFT, which in a few left the potential's cell as it was.", "In our tests the cohesive energies of 22 transition metals missed by 0.4 eV per atom on average, and a compound carries its elements' errors in proportion.", "The states at the Fermi level are averaged over about 0.1 eV.", "A label such as Si1 counts that element's sites, in the structure's order.", "The formation energy is relative to bcc Ta, bcc Nb and diamond Si.", "Our list of phases has no other structure of this formula, so none was compared."], "structure": {"cell": {"a": 4.791, "b": 8.294, "c": 6.572}, "sites": [["Ta", "2a", 0, 0, 0], ["Nb", "4k", 0.25, 0.25, 0.6676], ["Si", "4g", 0, 0.3417, 0], ["Si", "8l", 0.2373, 0.4205, 0.3334]], "relaxed_in": "r²SCAN", "before_relaxation": {"source": "a calculated one from the Alexandria database", "space_group": "C222", "cell": {"a": 4.81, "b": 8.326, "c": 6.619}, "sites": [["Ta", "2a", 0, 0, 0], ["Nb", "4k", 0.25, 0.25, 0.668], ["Si", "4g", 0, 0.3411, 0], ["Si", "8l", 0.2389, 0.4198, 0.3338]]}}, "values": {"formation_energy_eV_per_atom": -0.511, "energy_above_hull_meV_per_atom": 0, "cohesive_energy_eV_per_atom": 5.94, "band_gap_eV": 0.0, "states_at_fermi_level_per_eV_per_atom": 0.33, "unenhanced_sommerfeld_coefficient_mJ_per_K2_per_mol_of_atoms": 0.77, "density_g_per_cm3": 6.81, "volume_Å3_per_atom": 14.51, "magnetic_order": "none", "formation_energy_with_spin_orbit_eV_per_atom": -0.51, "band_gap_with_spin_orbit_eV": 0.0, "states_at_fermi_level_with_spin_orbit_per_eV_per_atom": 0.33, "dimensions_of_bonding": 3, "is_polar": false, "nearest_neighbours_Å": {"Si–Si": 2.55, "Nb–Si": 2.6, "Ta–Si": 2.61}, "neighbours": {"Ta": "10 Si (4 at 2.61, 4 at 2.73 and 2 at 2.83 Å) and 4 Nb at 3.24 Å", "Nb": "10 Si at 2.60 to 2.83 Å, 2 Ta at 3.24 Å and 2 Nb at 3.25 Å", "Si1": "5 Si (2 at 2.55, 1 at 2.63 and 2 at 2.84 Å), 2 Nb at 2.60 Å and 3 Ta (2 at 2.73 and 1 at 2.83 Å)", "Si2": "5 Si at 2.55 to 2.84 Å, 1 Ta at 2.61 Å and 4 Nb (1 at 2.61, 2 at 2.73 and 1 at 2.83 Å)"}, "lowest_mixture_of_other_formulas": [{"formula": "NbSi2", "space_group": "P6_422", "share_of_atoms": 0.5, "formation_energy_eV_per_atom": -0.535, "structure_is_from": "the Materials Project"}, {"formula": "Ta2NbSi6", "space_group": "C222", "share_of_atoms": 0.5, "formation_energy_eV_per_atom": -0.486, "structure_is_from": "Alexandria"}], "energy_above_that_mixture_meV_per_atom": -1}, "notes_on_the_results": {"notes": ["The relaxed crystal is itself among the listed phases, one from Alexandria.", "No lower state came from starting with parallel or opposed spins."]}, "run_times": {"relaxation_and_ground_state": ["The learned potential PET-MAD, first guess at the structure, which DFT may not use (9 atoms): 11 s on 4 vCPUs (AMD EPYC).", "r²SCAN single point, 8 runs (9 atoms): from 13 s (288 k-points, light settings) to 28 s (756 k-points) on 4 vCPUs (AMD EPYC), summing to 2.7 min.", "r²SCAN single point, 4 runs (18 atoms, spin-polarised, light settings): from 11 s (144 k-points) to 15 s (120 k-points) on 16 vCPUs (AMD EPYC), summing to 53 s.", "r²SCAN relaxation (9 atoms, 288 k-points, 6 steps): 15 s on 16 vCPUs (AMD EPYC).", "r²SCAN single point with band energies (9 atoms, 320 k-points, bands at 270 k-points): 12 s on 16 vCPUs (AMD EPYC).", "r²SCAN single point with density of states (9 atoms, 180 k-points, 1,440-point k-mesh for the density of states): 7 s on 16 vCPUs (AMD EPYC).", "r²SCAN+SOC single point with density of states (9 atoms, 180 k-points, 1,440-point k-mesh for the density of states): 37 s on 16 vCPUs (AMD EPYC).", "Together these used 45 vCPU-minutes."]}}